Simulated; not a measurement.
{"what": "Modifying a surface, as before an etch: O replaced by 2 F, on bare rutile TiO₂(110)", "coverage": "2 exchanges in the cell, which is 1.7 per nm², or 1/3 for each (1×1) cell of the unreconstructed face", "series": "The coverage changes, through 1, 2, 3, 4, 6 and 9 in the cell.", "method": "Plane-wave PAW DFT in our DFT code, with a smooth cutoff centred on 570 eV, a Γ-centred 2×2 mesh, a dipole correction, and Gaussian smearing of 0.02 eV, extrapolated to zero. Slabs and gases were relaxed in r²SCAN+rVV10. RPBE, rev-vdW-DF2 and HSE06 are single points on the r²SCAN+rVV10 structures and lattice, and of those only rev-vdW-DF2 has dispersion. The cell keeps the untreated lattice, so a modified layer can be strained. Energies have no zero-point, thermal or spin–orbit terms, and none is a barrier. Each slab's energy had a search for lower electronic states, spin-polarised ones included (a lighter one in HSE06). Each gas is the lowest of a few shapes, in each functional's own lowest spin, which needn't be the measured ground state.", "starting_surface": "Ti₃₆H₁₂O₇₈, over 114.8 Å². The slab was cut from the bulk crystal, with 3 trilayers, of which the lowest is held. Its back has split water, which stands in for the crystal below. Binding on this face swings with the number of layers. On the bare slab, split water is bound about 0.1 eV (8%) more strongly than the mean for six and seven layers, and NH₃ within 2% of it. The slab's highest filled level lies in its lower half, about 0.3 eV inside the upper half's gap.", "search": "Basin hopping with short anneals, on the learned potentials PET-MAD-XS and PET-MAD-S (1.6), which have no spin, tried 6,666 structures, with the added atoms on the surface, in its bonds and beneath it. From the lowest, 400 more were tried on another learned potential. The lowest structures at a lower coverage (repeated at other sites) and with other added elements were also tried here, first on a learned potential. The surface's own atoms could move, but none was added or lost beyond the exchange, which fixes only the net composition. A structure didn't count if a molecule had come off, if two like added atoms had bonded, if one lay among the held atoms, or if it stood over 6 Å above the starting top. DFT calculated 20 of them and relaxed 18, with PET-MAD-S choosing the optimiser's steps. The lowest in this cell needn't be the real surface's form, nor one that it can reach.", "known_errors": "This surface's values haven't been checked against measurements. On elemental metals, r²SCAN+rVV10 overbound 14 measured adatoms by a mean 12% of their bonds (0.41 eV), and RPBE erred by 5%. Against nine measured enthalpies of reactions among main-group gases, the bare electronic energies were off by a mean 2% (0.16 eV) in r²SCAN+rVV10, 8% in RPBE, 5% in rev-vdW-DF2 and 2% in HSE06. Against four of tungsten's fluorides, which also lack spin–orbit coupling, r²SCAN+rVV10 overbound by a mean 7% (0.9 eV). Removal energies haven't been checked against measurements, and aren't etch rates. They can jump by several eV between coverages, with how well the hole heals. Of about 1,600 whose remaining atoms another calculation also reached, a fifth were over 10% lower with the rest in its lowest known form. RPBE's removal energies can be far below the others'. In one test each on Si, TiN and HfO₂, relaxing the slabs in RPBE at its own volume raised them by 1, 5 and 19% (up to 0.65 eV), which closed under a fifth of that difference. A second search, twice as hard and from another seed, ended over 0.05 eV a cell above or below the first in 3 of 78 plain overlayers, and in 33 of 76 rebuilt layers. Those 33 differed by a median 3% of the mean reaction energy (0.04 eV), and four by over 10%. On the same structures and one k-point, VASP differed from our DFT code by a mean 0.7% in both 173 reaction energies (0.01 eV) and 100 removal energies (0.03 eV). Lower structures can still have been missed. A rebuilt layer's shift of levels depends on the structure that its search ended in, which all the methods share. In 76 such layers a second search moved it by a mean 22% (0.24 eV) in r²SCAN+rVV10, and by up to 2 eV, with a change of sign. It moved 78 plain overlayers' shifts by a mean 4%, and seven of those by 0.05 to 0.5 eV.", "lowest_structure_in_r²SCAN+rVV10": "Back bonds broken in the cell, besides those of the atoms that were exchanged: 2. Added atoms that lie beneath a neighbour: 0.", "reaction_energies_eV (negative is downhill)": [{"reaction": "O(surface) + 2 HF(g) → 2 F(surface) + H₂O(g)", "mean_from_the_starting_surface": {"r²SCAN+rVV10": -1.99, "RPBE": -1.44, "rev-vdW-DF2": -1.74, "HSE06": -1.74}, "methods_on_its_sign": "they agree", "mean_from_1_to_2_in_the_cell": {"r²SCAN+rVV10": -1.92, "RPBE": -1.38, "rev-vdW-DF2": -1.67, "HSE06": -1.66}}, {"reaction": "O(surface) + F₂(g) → 2 F(surface) + 1/2 O₂(g)", "mean_from_the_starting_surface": {"r²SCAN+rVV10": -5.13, "RPBE": -4.48, "rev-vdW-DF2": -4.74, "HSE06": -4.94}, "methods_on_its_sign": "they agree"}], "taking_off_an_atom": {"about": "The energy to take one atom of the surface into the gas, alone or with ligands from within 5 Å. PET-MAD-S ranked up to 12 unlike atoms that have enough within that reach, mostly with only their own and the nearest others, and DFT relaxed what the easiest of those left behind. That had no further search, so each value is an upper bound on its reaction's energy in this cell. A lone atom was taken from a modified site. Bonds and moves are net changes, since a like atom can drop into the hole. Only these products were tried.", "from_this_surface": [{"leaves_as": "TiF₄(g)", "its_unpaired_electrons_in_r²SCAN+rVV10": 0, "energy_eV": {"r²SCAN+rVV10": 6.6, "RPBE": 3.06, "rev-vdW-DF2": 5.45, "HSE06": 5.4}, "methods_on_the_sign": "they agree", "bonds_cut": {"Ti–O": 5, "Ti–F": 5}, "net_bonds_gained_by_the_rest": {"Ti–O": -1}, "its_ligands": "It had 1 of its 4 ligands, and took 3 from other atoms.", "atoms_tried": 1, "largest_move_of_the_rest_Å": 0.46, "with_the_rest_in_its_lowest_known_form": {"about": "Another calculation reached a lower structure of the remaining atoms, by taking TiBr₄ off the surface with O replaced by 2 Br (2 in the cell). Getting there from this one may take several hops, which weren't calculated.", "energy_eV": {"r²SCAN+rVV10": 4.79, "RPBE": 1.82, "rev-vdW-DF2": 3.85, "HSE06": 3.69}}}]}, "the_modified_layer": {"about": "All in r²SCAN+rVV10, as means over each group. For the surface's own atoms, two numbers are the values before and after the modification. Bonds are judged by distance. A back bond joins two of the starting surface's atoms, other than H and terminal groups, and counts as broken once it's 25% longer or another atom has gone into it. ICOHP (more negative for a stronger covalent bond, and not a bond energy) and the bond order ICOBI come from our DFT code's own, still provisional projection, and compare only between bonds of the same elements. Bader's charges are left out where their basins are in doubt. Löwdin's depend on the projection, and show only trends.", "added_atoms": [{"atoms": "2 F, bonded to 1 Ti", "height_over_those_Å": 1.75, "Bader_charge_e": -0.59, "Löwdin_charge_e": -0.36, "F–Ti": {"length_Å": 1.752, "ICOHP_eV": -6.49, "ICOBI": 0.97}}, {"atoms": "2 F, bonded to 2 Ti", "height_over_those_Å": 1.25, "Bader_charge_e": -0.72, "Löwdin_charge_e": -0.48, "F–Ti": {"length_Å": 1.993, "ICOHP_eV": -3.19, "ICOBI": 0.38}}], "lowest_and_highest_added_atom_over_the_starting_top_Å": [-0.04, 0.77], "mean_distance_to_the_nearest_like_added_atom_Å": {"F": 3.7}, "the_surface's_atoms": [{"atoms": "4 Ti, bonded to 1 F of the added atoms", "rise_Å": 0.17, "Bader_charge_e": [2.33, 2.38], "change_of_Löwdin_charge_e": 0.04, "back_bonds_an_atom": {"before": 5.5, "kept": 4.5, "broken": 0.5, "lost_in_the_exchange": 0.5}, "kept_back_bonds": {"to": "O", "length_Å": [1.98, 1.966], "ICOHP_eV": [-4.03, -4.2], "ICOBI": [0.596, 0.634]}}, {"atoms": "1 Ti, bonded to 2 F of the added atoms", "rise_Å": -0.34, "Bader_charge_e": [2.34, 2.4], "change_of_Löwdin_charge_e": 0.08, "back_bonds_an_atom": {"before": 6.0, "kept": 4.0, "lost_in_the_exchange": 2.0}, "kept_back_bonds": {"to": "O", "length_Å": [2.059, 1.916], "ICOHP_eV": [-3.21, -4.79], "ICOBI": [0.433, 0.734]}}], "broken_back_bonds_in_the_cell": 2}, "levels_eV": {"about": "The edges are the highest filled and lowest empty levels on the mesh, from the vacuum over the top face. The whole slab's are often states of its untreated back, so the upper half's take only levels with a third or more of their weight above about the starting slab's middle, and can jump by 1 eV or more as a level crosses that share. They are a thin slab's, which may be surface states, and aren't the bulk's ionisation energy or electron affinity.", "edges": {"r²SCAN+rVV10": {"before": {"whole_slab": [-7.53, -5.29], "upper_half": [-7.93, -5.29]}, "after": {"whole_slab": [-8.11, -5.85], "upper_half": [-8.34, -5.78]}}, "HSE06": {"before": {"whole_slab": [-8.27, -4.87], "upper_half": [-8.65, -4.87]}, "after": {"whole_slab": [-8.88, -5.47], "upper_half": [-9.11, -5.39]}}}, "rise_of_the_vacuum_level_over_the_held_atoms'_potential": {"r²SCAN+rVV10": 0.62, "RPBE": 0.62, "rev-vdW-DF2": 0.6, "HSE06": 0.66}}, "other_structures": {"others_that_r²SCAN+rVV10_relaxed_to_within_0.01_to_0.2_eV_a_cell": 10, "some_with_other_sites_or_bonds (which needn't be the next lowest)": [{"r²SCAN+rVV10_energy_above_this_one_eV_a_cell": 0.1, "added_atoms": "2 F bonded to 1 Ti; 2 F bonded to 2 Ti. Broken bonds of the surface's own: 0."}]}, "structure": {"about": "Relaxed in r²SCAN+rVV10, in Cartesian Å, and without its 84 deepest atoms.", "cell": [[10.972, 0.0, 0.0], [3.312, 10.46, 0.0], [0.0, 0.0, 30.0]], "added": ["F 11.92 8.70 12.85", "F 4.78 3.47 12.85", "F 5.25 7.84 12.04", "F 7.62 9.57 12.04"], "others": ["O 11.45 4.34 12.08", "O 9.08 2.61 12.08", "O 2.85 6.09 12.05", "O 6.70 0.87 12.05", "Ti 4.78 3.47 11.10", "Ti 11.92 8.70 11.10", "Ti 10.26 3.48 11.00", "Ti 12.59 5.18 10.98", "Ti 7.94 1.77 10.98", "O 11.47 1.83 10.95", "O 9.06 5.12 10.95", "O 7.60 7.11 10.93", "O 5.27 10.30 10.93", "O 5.26 5.38 10.92", "O 9.96 8.83 10.92", "O 2.91 8.58 10.91", "O 4.30 1.57 10.91", "Ti 3.94 6.87 10.91", "Ti 5.62 0.07 10.91", "O 9.10 0.13 10.91", "O 2.83 3.57 10.91", "O 11.43 6.82 10.90", "O 6.73 3.38 10.90", "Ti 6.43 8.71 10.68", "Ti 3.33 10.44 10.60", "Ti 7.15 5.23 10.60", "Ti 2.41 1.73 10.60", "Ti 9.54 6.97 10.60", "O 9.08 2.60 9.53", "O 11.45 4.34 9.53", "O 2.89 6.10 9.53", "O 6.67 0.84 9.53", "O 5.29 7.86 9.50", "O 7.59 9.54 9.50", "O 11.92 8.71 8.84", "O 4.78 3.48 8.84", "O 0.04 0.00 8.82", "O 7.17 5.25 8.82", "O 2.38 1.72 8.82", "O 9.51 6.96 8.81"]}, "run_times": ["r²SCAN+rVV10 relaxation of the starting surface in our DFT code, with other functionals' single points (126 atoms): 2,396 s on 16 vCPUs (Intel Xeon).", "r²SCAN+rVV10 relaxations of a gas in our DFT code, with other functionals' single points, 5 runs (2 to 5 atoms): 143 to 1,851 s each on 8 vCPUs (AMD EPYC).", "relaxations with the treatment undone, on the learned potential PET-MAD-S (1.6): 119 s on 16 vCPUs (Intel Xeon).", "HSE06 single points in our DFT code, from r²SCAN+rVV10's states, 2 runs (123 to 126 atoms): 1,237 to 2,745 s each on 32 vCPUs (AMD EPYC 9755, Intel Xeon).", "basin hopping on the learned potentials PET-MAD-XS and PET-MAD-S (1.6), 2 runs (128 atoms): 1,270 to 1,879 s each on 16 vCPUs (AMD EPYC).", "random changes to structures, with no calculation, 2 runs: 8 to 12 s each on 4 vCPUs (AMD EPYC, Intel Xeon).", "relaxations with a learned potential, and not DFT, 4 runs (128 atoms): 2 to 34 s each on one shared H100.", "r²SCAN+rVV10 relaxations of a coverage's candidates in our DFT code, with other functionals' single points (128 atoms): 3,968 s on 16 vCPUs (Intel Xeon).", "r²SCAN+rVV10 relaxations of the surfaces that products leave behind, in our DFT code, with other functionals' single points (123 atoms): 1,370 s on 16 vCPUs (AMD EPYC 9755)."]}